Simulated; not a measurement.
{"material": "amorphous SiO₂/largely crystalline HfO₂ with an oxide layer of 50% Dy and 50% Po", "family": "dipole layers between amorphous silica and largely crystalline hafnia", "design": {"dopant": "Dy", "codopant": "Po", "share": 50}, "added_cations_1e14_per_cm2": {"Dy": 3.63, "Po": 3.63}, "method": "Learned potentials made this structure. NEP89 quenched the two films, and PET-MAD relaxed them, and then, with every mass set to 25 u, melted the middle of the stack at 5000 K, held it at 3200 K for 4.5 ps, cooled it to 1400 K in 9 ps and then to 100 K, and relaxed it. r²SCAN in our DFT code at 500 eV (PAW, Γ point, dipole correction) then relaxed it for up to 12 steps, towards 0.12 eV/Å. Atoms tagged 0 stayed where the potentials put them, and those tagged 2 moved as one body. The undoped stacks' and crystalline oxides' values were calculated beforehand in our DFT code, with the same PAW files. A threshold shift is the vacuum step of a blank, which is the same stack with a layer of HfO₂, less this stack's. The learned potential is poor for open 4f shells, so it melted Y in place of Dy, and only the DFT relaxation tells the two apart. There Dy is trivalent, with its 4f electrons held in the core, so their levels are left out of the gap.", "check_against_measurements": "This method missed its check: for six elements, differences between mean shifts were 0.32 V off, where 0.25 was allowed and predicting no change gives 0.44. That supports a large change's direction, and not its size. The other quantities are unchecked. Measured with Dy alone, in other stacks: about −0.25 V from a 1 nm cap, of which an unknown share reached the interface (Van Elshocht et al., Journal of Vacuum Science and Technology B 27, 209, 2009). No measured shift was compared for Po.", "limits": "There is no silicon channel, gate metal or fixed charge, and the layer was put at the interface by hand. The potentials have no explicit long-range electrostatics. PET-MAD's energies favour large dipoles more than r²SCAN's do, so it probably exaggerates differences between layers. The slab's free faces can set its gap. The melt's height is fixed by an assumed volume for each oxide, which the added thickness mostly repeats.", "note": "This is one small glass. Its step scatters from glass to glass by 0.6 to 1.2 V, depending on the layer, so only the mean of many is a prediction. A state's shares are as our DFT code divides it among the atoms, and another division would give other shares.", "caution": "Some of these results are doubtful; see the notes after them.", "zero_of_the_shifts": "The blank only adds HfO₂ to HfO₂, which should shift nothing, yet its vacuum step lies 0.26 ± 0.05 V from that of the stack with no layer, for an unknown cause. So the zero of these shifts is unsure by about that much, and those from the blank were mostly more negative than the measured ones.", "threshold_shift_of_all_cells_V": {"mean": -0.681, "standard_error": 0.073, "cells": 126, "mean_from_the_stack_with_no_layer": -0.402}, "r2SCAN": {"vacuum_step_hafnia_less_silica_eV": -1.585, "slab_gap_eV": 3.43, "highest_filled_state_shares": {"O": 0.96, "Si": 0.04, "Hf": 0.0, "Dy": 0.0, "Po": 0.0}, "lowest_empty_state_shares": {"O": 0.48, "Si": 0.0, "Hf": 0.15, "Dy": 0.03, "Po": 0.33}, "threshold_shift_V": 0.579, "largest_force_left_eV_per_angstrom": 0.242, "dopants": {"Dy": {"effective_coordination_number": 5.53, "oxygen_bond_angstrom": 2.279, "share_of_its_oxygens_on_Si": 0.2, "share_of_its_oxygens_on_Hf": 0.55}, "Po": {"effective_coordination_number": 3.26, "oxygen_bond_angstrom": 2.064, "share_of_its_oxygens_on_Si": 0.08, "share_of_its_oxygens_on_Hf": 0.54}}, "Si_O_Si_bridges": 46, "oxygens_on_one_Si": 5, "O_O_bonds": 0}, "structure_from_the_learned_potentials": {"cell_angstrom": [10.5, 10.5, 30.0], "elements": "O Si O Si O O O O O O Si O Si O O O O Si O Si O O O Si O O Si O O O O Si Si Si O O Si O Si O O O O O O O Si Si Si O Si O Si Si O Si O O O O Si O Si Si O O O O O O Si O O Hf O O Hf Hf Hf Hf O Hf O O Hf O Hf Hf Hf Hf O Hf O O O Hf O O Hf Hf O O O O O O O O O O O Hf Hf O O O O O Hf O Hf Hf O Hf Hf O O O Hf O O O O O O O Hf O O O O O O O O Dy O O Po O O Dy Po Po O O O Dy Dy O O Po O O O O", "tags": "0111001110100100101001000110011000001110001100011101000001111011111110112112122221121222211112211221122221221212112122212112111222211211111212111111111111111111111111", "positions_angstrom": [[3.092, 1.121, 7.828], [2.227, 9.557, 11.107], [5.324, 5.884, 10.033], [7.243, 8.721, 11.349], [2.183, 6.984, 6.036], [3.866, 6.94, 8.077], [2.08, 2.116, 9.93], [0.515, 9.491, 11.403], [4.561, 1.417, 11.147], [9.058, 6.115, 8.746], [4.927, 10.497, 11.917], [5.565, 9.463, 7.669], [1.804, 0.98, 8.793], [0.077, 4.397, 9.429], [3.583, 2.873, 6.014], [0.832, 9.074, 6.675], [9.6, 2.242, 10.553], [8.568, 6.41, 7.235], [2.047, 10.048, 9.543], [7.041, 9.083, 8.231], [3.903, 4.361, 8.311], [2.186, 7.925, 11.63], [1.005, 6.893, 8.348], [4.42, 4.039, 6.796], [9.868, 6.897, 6.346], [8.321, 2.983, 12.738], [9.69, 2.274, 12.183], [9.535, 0.22, 5.667], [8.294, 2.97, 8.296], [2.329, 3.878, 14.575], [6.506, 10.076, 11.787], [8.001, 0.454, 6.2], [0.483, 0.132, 6.402], [3.167, 1.306, 6.222], [6.786, 10.088, 5.462], [8.024, 4.979, 6.613], [2.676, 6.424, 11.721], [6.294, 4.804, 12.301], [7.904, 4.474, 12.219], [7.524, 7.674, 7.477], [7.779, 2.079, 6.021], [0.487, 0.898, 7.848], [7.251, 8.754, 9.759], [6.325, 6.951, 18.492], [7.997, 10.326, 7.729], [5.934, 3.531, 7.003], [3.774, 6.914, 6.433], [9.16, 3.53, 9.629], [2.991, 1.847, 11.265], [3.95, 9.426, 11.209], [7.532, 3.424, 6.945], [4.176, 6.315, 12.366], [3.947, 5.738, 9.184], [5.308, 9.598, 6.072], [4.627, 8.132, 5.721], [0.841, 7.464, 6.824], [4.285, 0.281, 5.655], [9.803, 0.895, 12.963], [8.703, 8.487, 12.008], [4.734, 0.123, 13.514], [1.871, 3.927, 13.026], [4.343, 5.45, 5.968], [0.029, 6.056, 9.38], [5.596, 6.091, 11.612], [2.723, 5.774, 10.228], [2.64, 3.14, 18.802], [1.746, 5.488, 12.632], [10.445, 6.828, 10.794], [7.997, 8.118, 16.399], [1.712, 0.873, 5.59], [10.356, 8.089, 11.844], [8.67, 5.513, 13.154], [3.677, 3.151, 22.532], [4.756, 10.365, 15.456], [0.659, 4.044, 16.995], [8.878, 8.398, 24.486], [3.041, 8.423, 17.01], [10.174, 3.146, 24.114], [2.263, 8.399, 23.013], [4.926, 3.147, 24.116], [6.398, 10.147, 22.724], [3.962, 3.455, 20.386], [4.425, 1.521, 16.423], [8.927, 6.646, 22.528], [3.873, 9.932, 20.333], [8.877, 1.4, 24.486], [10.174, 6.646, 24.114], [10.176, 10.146, 24.115], [7.511, 1.397, 23.01], [7.515, 6.115, 17.221], [2.048, 8.622, 20.838], [1.088, 2.624, 19.931], [2.755, 6.764, 18.346], [8.926, 10.146, 22.529], [3.628, 8.4, 24.49], [2.795, 6.639, 20.276], [0.132, 7.723, 13.393], [3.628, 4.904, 24.49], [2.262, 4.9, 23.014], [9.528, 5.77, 20.461], [0.696, 6.675, 19.887], [0.819, 4.897, 24.536], [3.628, 1.4, 24.489], [8.878, 4.898, 24.487], [1.149, 6.649, 22.725], [3.067, 6.768, 15.76], [8.928, 3.147, 22.528], [6.071, 8.396, 24.534], [9.362, 5.854, 15.974], [6.4, 3.146, 22.725], [9.549, 9.609, 14.94], [4.926, 10.146, 24.115], [7.593, 10.265, 20.055], [5.665, 2.868, 19.686], [6.07, 1.397, 24.537], [5.645, 10.376, 19.716], [1.149, 3.147, 22.727], [1.149, 10.149, 22.726], [7.512, 4.897, 23.011], [0.795, 1.618, 15.404], [2.261, 1.398, 23.015], [6.083, 6.778, 20.356], [0.826, 8.496, 17.5], [7.511, 8.398, 23.011], [0.751, 9.425, 19.253], [9.046, 6.289, 18.667], [2.195, 4.685, 20.909], [3.677, 10.148, 22.531], [4.925, 6.646, 24.114], [6.398, 6.646, 22.724], [3.678, 6.65, 22.53], [7.51, 5.097, 20.81], [7.333, 8.337, 20.907], [0.82, 8.397, 24.538], [9.866, 3.834, 19.975], [2.635, 1.559, 20.888], [7.653, 3.094, 19.693], [2.812, 9.807, 18.66], [4.902, 8.836, 16.691], [0.82, 1.396, 24.538], [7.352, 4.224, 18.004], [6.07, 4.896, 24.536], [0.554, 0.942, 19.197], [9.226, 9.456, 19.199], [2.257, 0.575, 12.035], [6.405, 2.499, 16.867], [6.373, 6.031, 15.541], [4.494, 4.085, 16.484], [4.432, 5.47, 15.029], [4.467, 8.008, 20.406], [0.447, 3.217, 12.688], [2.588, 2.758, 16.498], [0.781, 0.019, 14.131], [8.523, 10.05, 16.672], [7.789, 1.481, 20.986], [8.212, 4.436, 10.612], [6.823, 0.354, 15.871], [8.743, 7.35, 14.269], [0.573, 6.275, 17.619], [6.471, 7.407, 11.92], [8.296, 2.917, 15.826], [9.932, 3.861, 15.302], [4.57, 5.365, 20.299], [2.743, 9.832, 15.58], [7.688, 1.436, 18.472], [2.998, 3.208, 12.124]]}, "structure_after_r2SCAN": {"cell_angstrom": [10.5, 10.5, 30.0], "elements": "O Si O Si O O O O O O Si O Si O O O O Si O Si O O O Si O O Si O O O O Si Si Si O O Si O Si O O O O O O O Si Si Si O Si O Si Si O Si O O O O Si O Si Si O O O O O O Si O O Hf O O Hf Hf Hf Hf O Hf O O Hf O Hf Hf Hf Hf O Hf O O O Hf O O Hf Hf O O O O O O O O O O O Hf Hf O O O O O Hf O Hf Hf O Hf Hf O O O Hf O O O O O O O Hf O O O O O O O O Dy O O Po O O Dy Po Po O O O Dy Dy O O Po O O O O", "tags": "0111001110100100101001000110011000001110001100011101000001111011111110112112122221121222211112211221122221221212112122212112111222211211111212111111111111111111111111", "positions_angstrom": [[3.092, 1.121, 7.828], [2.094, 9.487, 11.081], [5.288, 5.923, 10.058], [7.113, 8.695, 11.365], [2.183, 6.984, 6.036], [3.866, 6.94, 8.077], [2.072, 2.062, 10.002], [0.373, 9.371, 11.333], [4.409, 1.374, 11.449], [9.058, 6.115, 8.746], [4.757, 10.352, 12.001], [5.565, 9.463, 7.669], [1.804, 0.98, 8.793], [0.049, 4.364, 9.438], [3.583, 2.873, 6.014], [0.832, 9.074, 6.675], [9.469, 2.194, 10.515], [8.568, 6.41, 7.235], [1.949, 10.027, 9.529], [7.041, 9.083, 8.231], [3.903, 4.361, 8.311], [2.101, 7.879, 11.692], [1.005, 6.893, 8.348], [4.42, 4.039, 6.796], [9.868, 6.897, 6.346], [8.025, 2.876, 12.664], [9.414, 2.185, 12.135], [9.535, 0.22, 5.667], [8.294, 2.97, 8.296], [1.665, 3.891, 14.696], [6.36, 10.027, 11.851], [8.001, 0.454, 6.2], [0.483, 0.132, 6.402], [3.167, 1.306, 6.222], [6.786, 10.088, 5.462], [8.024, 4.979, 6.613], [2.558, 6.366, 11.706], [6.142, 4.751, 12.263], [7.736, 4.404, 12.177], [7.524, 7.674, 7.477], [7.779, 2.079, 6.021], [0.487, 0.898, 7.848], [7.156, 8.756, 9.776], [5.605, 6.824, 18.448], [7.997, 10.326, 7.729], [5.934, 3.531, 7.003], [3.774, 6.914, 6.433], [9.117, 3.524, 9.625], [2.82, 1.744, 11.426], [3.834, 9.382, 11.11], [7.532, 3.424, 6.945], [4.046, 6.257, 12.385], [3.947, 5.738, 9.184], [5.308, 9.598, 6.072], [4.627, 8.132, 5.721], [0.841, 7.464, 6.824], [4.285, 0.281, 5.655], [9.515, 0.788, 12.862], [8.575, 8.388, 11.983], [4.465, -0.303, 13.581], [1.484, 3.875, 13.086], [4.343, 5.45, 5.968], [0.027, 6.026, 9.365], [5.479, 6.081, 11.651], [2.687, 5.742, 10.21], [1.982, 3.082, 18.701], [1.624, 5.411, 12.602], [10.407, 6.729, 10.816], [7.526, 7.944, 16.329], [1.712, 0.873, 5.59], [10.215, 7.998, 11.834], [8.488, 5.398, 13.168], [2.714, 3.229, 22.514], [4.207, 10.092, 15.522], [-0.081, 3.658, 17.253], [7.915, 8.476, 24.468], [2.298, 8.245, 17.013], [9.212, 3.224, 24.096], [1.3, 8.477, 22.996], [3.964, 3.225, 24.098], [5.435, 10.225, 22.706], [3.035, 3.506, 20.4], [3.816, 1.314, 16.324], [7.964, 6.724, 22.51], [2.938, 9.952, 20.308], [7.914, 1.478, 24.468], [9.211, 6.724, 24.096], [9.213, 10.224, 24.097], [6.548, 1.475, 22.993], [6.82, 6.014, 17.182], [1.186, 8.678, 20.858], [0.197, 2.517, 19.486], [1.887, 6.661, 18.383], [7.964, 10.224, 22.511], [2.666, 8.478, 24.472], [1.939, 6.695, 20.325], [-0.057, 7.675, 13.41], [2.665, 4.982, 24.472], [1.299, 4.978, 22.997], [8.74, 5.696, 20.508], [-0.238, 6.903, 19.879], [-0.144, 4.975, 24.518], [2.665, 1.478, 24.471], [7.915, 4.977, 24.469], [0.186, 6.727, 22.707], [2.474, 6.566, 15.825], [7.965, 3.225, 22.51], [5.108, 8.474, 24.516], [8.797, 5.593, 15.995], [5.437, 3.224, 22.708], [9.111, 9.498, 14.91], [3.963, 10.224, 24.097], [6.668, 10.323, 19.974], [4.799, 2.971, 19.826], [5.107, 1.475, 24.519], [4.704, 10.456, 19.731], [0.186, 3.225, 22.709], [0.186, 10.227, 22.708], [6.55, 4.975, 22.993], [0.358, 1.46, 15.384], [1.298, 1.476, 22.997], [5.23, 6.812, 20.304], [-0.038, 8.305, 17.404], [6.548, 8.476, 22.993], [-0.135, 9.195, 19.171], [8.293, 6.1, 18.67], [1.258, 4.804, 20.86], [2.714, 10.226, 22.513], [3.962, 6.724, 24.096], [5.435, 6.725, 22.706], [2.715, 6.728, 22.512], [6.697, 5.159, 20.766], [6.396, 8.413, 20.869], [-0.143, 8.475, 24.52], [9.063, 3.776, 19.953], [1.595, 1.662, 20.804], [6.755, 3.122, 19.706], [1.908, 9.658, 18.616], [4.167, 8.667, 16.885], [-0.143, 1.474, 24.52], [6.594, 4.094, 17.896], [5.107, 4.974, 24.518], [-0.295, 0.763, 18.945], [8.291, 9.4, 19.038], [2.073, 0.428, 12.078], [5.81, 2.325, 16.747], [5.711, 5.938, 15.5], [3.941, 3.895, 16.39], [3.809, 5.333, 15.012], [3.606, 8.05, 20.339], [0.074, 3.214, 12.689], [2.077, 2.614, 16.492], [0.358, -0.16, 14.131], [8.014, 9.864, 16.664], [6.876, 1.5, 20.962], [8.157, 4.429, 10.602], [6.22, 0.075, 15.994], [8.536, 7.226, 14.276], [-0.206, 6.074, 17.698], [6.339, 7.397, 11.993], [7.8, 2.53, 15.837], [9.403, 3.549, 15.419], [3.692, 5.424, 20.346], [2.138, 9.601, 15.509], [6.814, 1.406, 18.491], [2.68, 3.025, 12.403]]}, "notes_on_the_results": {"known_limit": "Where our DFT code holds a lanthanide's 4f shell in the core, it uses pslibrary's PAW files with an added f projector. That projector was set by agreement with VASP, so a repeat in VASP isn't wholly independent. "}, "run_times": ["melt and quench of 2 cells with the learned potential PET-MAD, 64 runs (166 atoms): 2,064 to 7,037 s each on 4 vCPUs (AMD EPYC, Intel Xeon).", "r²SCAN relaxation in our DFT code, 128 runs (166 atoms): 518 to 2,985 s each on 16 vCPUs (AMD EPYC, Intel Xeon).", "HSE06 single point in our DFT code, 4 runs (166 atoms): 875 to 1,582 s each on 16 vCPUs (AMD EPYC, Intel Xeon)."]}